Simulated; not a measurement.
{"formula": "Sr3Ga4O9", "space_group": "P-1", "property": "phonon spectrum", "method": {"name": "harmonic phonons by finite displacements in r²SCAN", "program": "The DFT code for the forces and phonopy 4.13 for the interpolation, with our own scripts for the force constants and sums", "known_error": "In our tests of r²SCAN on insulators without moments, the highest optical frequency at Γ, without any longitudinal shift, was typically 1.3% from the measured one (91 crystals) and the entropy at 298 K 1.2% (62), with nine in ten within about 6 and 4%, but one soft polar mode was 30% too low."}, "notes": ["The force constants are from frozen waves at 8 distinct wavevectors, on a superlattice that is at least 13 Å across.", "The LO–TO splitting is from Born charges and ε∞ found by perturbation theory with r²SCAN.", "The optical frequencies at Γ are without the shift of the longitudinal modes.", "The sums over the modes are given whether or not the crystal survives to each temperature, and leave out anharmonicity and thermal expansion.", "An instability between the calculated wavevectors could be missed, as could a weak one to a uniform strain.", "The Debye temperature is that of a Debye spectrum with the same mean frequency, and can lie far from the usual one, which rests on the sound waves.", "The dispersion's lines are in the reciprocal axes of the conventional cell, and run from Γ up to the wave that doubles the primitive cell. A point with * is interpolated, which is least sure for the lowest branches, and can make a real mode imaginary. At ζ = 0 the longitudinal modes have their shift for that direction. Only the lowest and the highest modes are listed, and … stands for the rest.", "Wavevectors q are in the reciprocal axes of the conventional cell.", "The remaining notes are on the crystal's structure and ground state.", "The gap in r²SCAN is typically 20 to 30% too narrow, by our tests."], "values": {"has_imaginary_modes": false, "highest_frequency_cm-1": 768, "optical_frequencies_at_gamma_cm-1": [62, 74, 78, 79, 85, 87, 90, 92, 99, 105, 112, 117, 119, 119, 123, 125, 125, 130, 130, 137, 138, 146, 154, 162, 166, 173, 174, 175, 181, 187, 193, 195, 197, 201, 213, 218, 220, 225, 227, 229, 238, 244, 251, 258, 261, 270, 272, 277, 281, 293, 297, 299, 306, 314, 333, 337, 338, 353, 381, 387, 398, 453, 456, 467, 469, 493, 499, 509, 514, 515, 532, 534, 545, 562, 570, 595, 599, 627, 629, 633, 637, 649, 652, 658, 673, 675, 705, 708, 712, 750, 751, 755, 755], "highest_longitudinal_frequency_at_gamma_cm-1": 768, "frequencies_at_zone_boundary_cm-1": {"q = (1/2, 0, 0)": [31, 58, 60, 73, 75, 79, 86, 87, 92, 97, 104, 106, 108, 109, 112, 120, 120, 127, 128, 128, 131, 142, 144, 148, 156, 156, 165, 165, 166, 169, 175, 181, 183, 192, 195, 201, 204, 215, 217, 219, 221, 225, 229, 232, 239, 250, 252, 259, 265, 270, 277, 279, 290, 295, 300, 309, 309, 336, 341, 358, 361, 374, 379, 395, 453, 460, 463, 470, 498, 503, 509, 513, 520, 534, 540, 544, 580, 583, 596, 605, 627, 634, 636, 637, 652, 663, 667, 674, 689, 703, 708, 719, 747, 754, 758, 760], "q = (0, 0, 1/2)": [42, 43, 45, 51, 68, 74, 84, 87, 89, 93, 96, 103, 108, 110, 114, 116, 120, 122, 125, 125, 130, 134, 140, 143, 151, 152, 154, 156, 165, 173, 173, 182, 184, 192, 194, 196, 204, 212, 216, 220, 230, 233, 238, 239, 244, 250, 258, 259, 268, 273, 278, 284, 295, 301, 302, 315, 324, 326, 340, 345, 372, 379, 391, 411, 450, 459, 468, 470, 495, 501, 512, 521, 525, 532, 532, 544, 563, 568, 604, 613, 627, 629, 633, 639, 649, 652, 660, 670, 703, 705, 713, 732, 747, 752, 758, 760], "q = (0, 1/2, 0)": [45, 48, 57, 60, 61, 74, 89, 89, 97, 100, 101, 104, 105, 105, 110, 116, 121, 121, 125, 126, 128, 130, 133, 140, 146, 152, 154, 164, 169, 173, 177, 181, 183, 186, 192, 202, 204, 206, 220, 229, 229, 232, 236, 239, 244, 244, 258, 260, 263, 267, 273, 278, 296, 300, 314, 315, 331, 339, 343, 345, 347, 375, 403, 404, 455, 459, 470, 470, 493, 500, 516, 517, 521, 525, 551, 553, 562, 571, 595, 598, 630, 634, 644, 644, 649, 656, 665, 677, 685, 703, 714, 721, 748, 751, 757, 758], "q = (0, 1/2, 1/2)": [46, 56, 57, 67, 73, 83, 84, 87, 90, 92, 98, 101, 108, 115, 116, 116, 121, 123, 124, 131, 132, 141, 143, 145, 146, 148, 153, 157, 161, 166, 167, 179, 181, 184, 189, 199, 202, 203, 215, 227, 229, 234, 240, 247, 248, 251, 255, 256, 262, 271, 274, 282, 292, 293, 310, 322, 330, 333, 344, 353, 362, 368, 379, 423, 450, 463, 470, 474, 496, 498, 505, 513, 528, 532, 544, 551, 563, 568, 599, 602, 629, 633, 645, 646, 648, 655, 660, 667, 699, 707, 710, 725, 746, 751, 752, 764], "q = (1/2, 0, 1/2)": [52, 54, 66, 70, 76, 84, 88, 89, 94, 98, 99, 100, 105, 113, 114, 117, 123, 126, 127, 131, 135, 141, 143, 143, 153, 154, 157, 161, 167, 169, 179, 182, 183, 185, 186, 200, 205, 213, 216, 221, 224, 232, 235, 238, 239, 241, 247, 255, 266, 270, 275, 282, 295, 297, 300, 306, 328, 332, 353, 354, 363, 367, 373, 393, 448, 465, 467, 473, 498, 505, 506, 517, 518, 524, 542, 544, 579, 586, 593, 610, 628, 634, 635, 637, 658, 660, 662, 676, 686, 699, 714, 720, 748, 753, 759, 760], "q = (1/2, 1/2, 1/2)": [55, 62, 73, 75, 77, 84, 89, 92, 95, 96, 100, 101, 102, 113, 115, 119, 119, 122, 123, 132, 136, 138, 142, 148, 151, 153, 162, 165, 168, 170, 175, 180, 185, 188, 191, 198, 206, 208, 214, 214, 219, 223, 228, 237, 239, 240, 251, 252, 267, 268, 280, 280, 291, 297, 305, 317, 327, 341, 345, 350, 360, 374, 375, 392, 451, 464, 469, 469, 496, 506, 510, 513, 527, 529, 538, 543, 580, 583, 598, 603, 629, 638, 639, 640, 652, 659, 664, 669, 694, 696, 705, 723, 748, 752, 755, 766], "q = (1/2, 1/2, 0)": [61, 68, 68, 71, 73, 76, 83, 88, 91, 100, 101, 105, 109, 110, 112, 117, 121, 121, 128, 132, 136, 136, 143, 147, 154, 157, 158, 162, 164, 172, 174, 181, 185, 193, 196, 200, 204, 207, 216, 219, 222, 223, 232, 236, 237, 242, 248, 250, 263, 268, 268, 284, 288, 298, 315, 316, 327, 335, 338, 353, 356, 368, 384, 392, 456, 460, 465, 472, 501, 504, 513, 515, 520, 524, 544, 547, 582, 583, 593, 601, 630, 631, 641, 641, 654, 661, 669, 673, 689, 696, 711, 716, 750, 751, 753, 764]}, "dispersion_cm-1": {"(ζ, 0, 0)": {"ζ = 0": [0, 0, 0, 62, 74, 78, 81, 85, 87, 90, 96, 105, 105, 112, 117, 119, 119, "…", 717, 751, 752, 755, 757], "ζ = 1/4*": [23, 37, 59, 66, 72, 77, 81, 86, 93, 94, 97, 100, 105, 112, 115, "…", 718, 748, 754, 757, 758], "ζ = 1/2": [31, 58, 60, 73, 75, 79, 86, 87, 92, 97, 104, 106, 107, 109, 112, "…", 719, 747, 754, 758, 760]}, "(0, ζ, 0)": {"ζ = 0": [0, 0, 0, 62, 74, 78, 80, 85, 87, 90, 94, 104, 105, 112, 118, 119, 119, "…", 721, 751, 751, 755, 758], "ζ = 1/4*": [25, 30, 56, 64, 67, 74, 81, 88, 89, 93, 96, 102, 105, 110, 110, "…", 721, 749, 751, 756, 758], "ζ = 1/2": [45, 48, 57, 60, 61, 74, 89, 89, 97, 100, 101, 104, 105, 105, 110, "…", 721, 748, 751, 757, 758]}, "(0, 0, ζ)": {"ζ = 0": [0, 0, 0, 62, 74, 78, 79, 85, 87, 90, 93, 100, 105, 112, 118, 119, 120, "…", 731, 750, 751, 755, 762], "ζ = 1/4*": [23, 25, 45, 58, 69, 75, 76, 85, 87, 92, 101, 102, 104, 108, 116, "…", 731, 748, 752, 756, 761], "ζ = 1/2": [42, 43, 45, 51, 68, 74, 84, 87, 89, 93, 96, 103, 108, 110, 114, "…", 731, 747, 752, 758, 760]}}, "density_of_states": {"bin_width_cm-1": 40, "percent_of_modes": [1, 5, 11, 11, 9, 9, 7, 5, 4, 3, 1, 4, 4, 4, 3, 4, 5, 3, 4, 1]}, "mean_frequency_cm-1": 332, "mean_frequency_by_element_cm-1": {"Sr": 136, "Ga": 252, "O": 432}, "debye_temperature_of_the_mean_frequency_K": 637, "widest_gap_cm-1": 25, "branch_groups": [{"branches": 64, "range_cm-1": [0, 423], "kinetic_energy_percent": {"O": 41, "Ga": 31, "Sr": 28}}, {"branches": 4, "range_cm-1": [448, 474], "kinetic_energy_percent": {"O": 82, "Ga": 18}}, {"branches": 8, "range_cm-1": [492, 555], "kinetic_energy_percent": {"O": 83, "Ga": 17}}, {"branches": 4, "range_cm-1": [562, 616], "kinetic_energy_percent": {"O": 87, "Ga": 12}}, {"branches": 12, "range_cm-1": [627, 732], "kinetic_energy_percent": {"O": 88, "Ga": 12}}, {"branches": 4, "range_cm-1": [745, 768], "kinetic_energy_percent": {"O": 94}}], "zero_point_energy_meV_per_atom": 61.7, "vibrational_free_energy_meV_per_atom": {"50 K": 61, "100 K": 59, "200 K": 48, "298 K": 28, "600 K": -68, "1000 K": -251}, "vibrational_entropy_J_per_K_mol_atoms": {"50 K": 1.9, "100 K": 6.5, "200 K": 15.4, "298 K": 22.5, "600 K": 37.6, "1000 K": 49.8}, "isochoric_heat_capacity_J_per_K_mol_atoms": {"50 K": 4.0, "100 K": 9.5, "200 K": 16.1, "298 K": 19.6, "600 K": 23.2, "1000 K": 24.3}, "isochoric_specific_heat_at_298_K_J_per_g_K": 0.456, "mean_on_site_force_constant_N_per_m": {"Sr": 116, "Ga": 382, "O": 216}, "rms_displacement_along_one_axis_at_298_K_Å": {"Sr": 0.091, "Ga": 0.081, "O": 0.105}, "rms_displacement_along_one_axis_at_0_K_Å": {"Sr": 0.041, "Ga": 0.039, "O": 0.06}, "rms_displacement_by_axis_at_298_K_Å": {"Sr": {"a": 0.092, "b": 0.089, "c": 0.091}, "Ga": {"a": 0.084, "b": 0.079, "c": 0.079}, "O": {"a": 0.11, "b": 0.101, "c": 0.102}}}, "structure": {"cell": {"a": 6.752, "b": 8.037, "c": 9.721, "alpha": 85.1, "beta": 72.56, "gamma": 74.36}, "sites": [["Sr", "2i", 0.0587, 0.0521, 0.1889], ["Sr", "2i", 0.1855, 0.5684, 0.177], ["Sr", "2i", 0.3132, 0.2148, 0.4605], ["Ga", "2i", 0.2511, 0.7496, 0.4434], ["Ga", "2i", 0.3355, 0.5515, 0.7336], ["Ga", "2i", 0.3906, 0.1709, 0.8006], ["Ga", "2i", 0.4388, 0.8055, 0.919], ["O", "2i", 0.0195, 0.8168, 0.3761], ["O", "2i", 0.206, 0.3734, 0.7632], ["O", "2i", 0.2171, 0.7409, 0.6383], ["O", "2i", 0.2425, 0.0155, 0.8984], ["O", "2i", 0.292, 0.2423, 0.2027], ["O", "2i", 0.3016, 0.6359, 0.9123], ["O", "2i", 0.377, 0.5223, 0.371], ["O", "2i", 0.4104, 0.801, 0.1143], ["O", "2i", 0.4368, 0.8973, 0.3849]], "relaxed_in": "r²SCAN", "starting_structure": "a calculated one from the Materials Project"}, "ground_state": {"method": "r²SCAN", "program": "dft", "energy_above_hull_meV_per_atom": 0, "magnetic_order": "none"}, "notes_on_the_results": {"notes": ["The zone's boundary is listed only where a wave doubles the cell. The softest mode there has 44% of its kinetic energy on Ga, 31% on Sr and 25% on O. O moves furthest."]}, "run_times": {"this_property": ["r²SCAN single point, 433 runs: from 11 s (32 atoms, 32 k-points) to 2.2 min (64 atoms, 16 k-points) on 16 vCPUs, summing to 3.6 h.", "r²SCAN DFPT permittivity and Born charges with their ground state (32 atoms, 24 k-points, further k-points of its own for the field's response): 49 s on 16 vCPUs (AMD EPYC).", "phonopy, phonon spectrum and thermal properties from given force constants (32 atoms): 13 s on 4 vCPUs (AMD EPYC).", "phonopy, phonon density of states from given force constants (32 atoms): 5 s on 4 vCPUs (AMD EPYC).", "phonopy, phonon dispersion from given force constants (32 atoms): 2 s on 4 vCPUs (AMD EPYC).", "Together these used 58 vCPU-hours."]}}